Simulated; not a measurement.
{"formula": "LaNiZn", "space_group": "Pnma", "property": "optical response and colour of a metal", "method": {"name": "r²SCAN", "program": "dft", "known_error": "In our tests on 21 metals, its reflectance near 633 nm missed the measured one by 4 percentage points in the median, but by 19 to 28 in copper, TiN and AuAl₂, and in an earlier test by 38 in VN."}, "notes": ["The spectrum is that of independent particles, without local fields or spin–orbit coupling. The free electrons' damping isn't calculated, but taken as 0.1 eV. The transitions between bands are smeared by 0.1 eV, and their lifetimes, which would smooth peaks and dips, are left out.", "A reflectance is a flat surface's at normal incidence, and the colour is that of its mirror reflection in daylight. They and ε are means over polarisations. The film is free-standing and has that mean ε, and the sunlight is AM1.5G. The sphere is far smaller than the wavelength, and a value for a range is a mean over photon energy.", "r²SCAN misplaces the f levels of La, so the transitions from or to them are unreliable.", "The lowest plasmon is taken as the first energy at which ε₁ rises through zero with an ε₂ under 2, or under 5 if that zero is sharp. The strongest peak of energy loss can lie far higher. Over 8 eV ε₁ often grazes zero, so the plasmon can be many eV wide, and another zero could have counted. Its energy hasn't been tested against measurement."], "values": {"unscreened_plasma_energy_of_free_electrons_eV": 3.71, "least_unscreened_plasma_energy_over_polarisations_eV": 2.76, "polarisation_of_plasmon_and_onset": "along b", "lowest_plasmon_eV": 12.51, "interband_onset_eV": null, "reflectance_percent": {"450 nm": 57, "550 nm": 58, "633 nm": 57, "650 nm": 57}, "permittivity_at_633_nm": {"ε1": -2.2, "ε2": 22}, "interband_ε2": {"0.5 eV": 64, "0.75 eV": 49, "1 eV": 39, "1.25 eV": 30, "1.5 eV": 25, "2 eV": 22, "3 eV": 14, "5 eV": 6.0}, "plasmonic_quality_−ε1/ε2_at_633_nm": 0.1, "colour_CIELAB": {"L*": 80, "a*": 0, "b*": 1, "C*": 1}, "sunlight_absorbed_by_an_opaque_piece_percent": 38, "daylight_through_a_10_nm_film_percent": 22, "width_of_hyperbolic_range_eV": 0.0, "absorption_of_a_small_sphere_in_water_um2_per_um3": {"400 to 700 nm": 15, "700 to 1350 nm": 5.2}, "mean_interband_ε2_from_800_to_2500_nm": 40}, "structure": {"cell": {"a": 6.932, "b": 4.201, "c": 8.013}, "sites": [["La", "4c", 0.05, 0.25, 0.1829], ["Ni", "4c", 0.2651, 0.25, 0.8824], ["Zn", "4c", 0.128, 0.25, 0.5598]], "relaxed_in": "r²SCAN", "starting_structure": "a guess, made by putting other elements into another crystal's structure, and relaxing or resizing it with learned potentials"}, "ground_state": {"method": "r²SCAN", "program": "dft", "energy_above_hull_meV_per_atom": 5, "magnetic_order": "none"}, "notes_on_the_results": {"notes": ["The free electrons' plasma energy is 3.71 eV (3.7 along a, 4.5 along b and 2.8 along c). The plasmon is given for light polarised along b, where the crystal conducts best. With the transitions between bands, the lowest plasmon lies at 12.51 eV, where that polarisation's ε₁ rises through zero and ε₂, with the free electrons' part, is 0.63.", "For light polarised along b, the ε₂ of the transitions between bands is already over 1 at 0.3 eV, the lowest energy that is looked at, so no onset is given. A clear window, in which it stays under 1 just above the plasmon, is looked for only where the plasmon lies under 5 eV.", "At 633 nm, depending on the polarisation, it reflects 54% along a, 60% along b and 56% along c, a contrast of 5 points by the unrounded values.", "The absorption of a small sphere of it in water has no strong, clear peak between 0.5 and 5 eV, but rises to 84 μm² per μm³ by 5 eV. The sphere's plasmon needs ε₁ near −3.5 and a small ε₂.", "From 0.40 eV to 0.72 eV, ε₁ is negative for one polarisation and positive for another. But to count as hyperbolic it has to be larger in size than ε₂ in both, and no such range is 0.05 eV wide. Within that stretch it comes nearest at 0.52 eV, where ε is −34 + 67i along a, −88 + 70i along b and 15 + 78i along c."]}, "run_times": {"this_property": ["r²SCAN single point with independent-particle optics (12 atoms, 240 k-points, 60-point k-mesh for the optics, 220 bands, k·p interpolation between the k-points): 3.9 min on 4 vCPUs (Intel Xeon)."]}}